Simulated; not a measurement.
{"formula": "Ti3O", "space_group": "P-31c", "property": "pair of antisites", "of": {"defect": "O and Ti on each other's sites", "ends_as": "another defect, in which an exchanged atom lies far from the site that it was given", "charge": 0}, "method": {"name": "r²SCAN supercell, relaxed in a fixed cell", "program": "dft", "known_error": "It wasn't checked against measurement; in seven tests a larger cell changed it by up to 0.34 eV, and may change it by more where the two atoms aren't neighbours or leave their sites."}, "notes": ["Two nearby atoms of unlike elements, from among O and Ti, were exchanged in a supercell of 64 atoms that repeats every 9.5 Å, and all atoms were relaxed in the fixed cell.", "An element's sites are numbered in the order in which the structure lists them."], "structure": {"cell": {"a": 5.133, "c": 9.468}, "sites": [["Ti", "12i", -0.0067, 0.3272, 0.6174], ["O", "2a", 0, 0, 0.25], ["O", "2c", "1/3", "2/3", 0.25]], "relaxed_in": "r²SCAN", "starting_structure": "a measured one from the Crystallography Open Database"}, "values": {"energy_to_exchange_two_nearby_atoms_eV": 5.82}, "ground_state": {"method": "r²SCAN", "program": "dft", "energy_above_hull_meV_per_atom": 0, "magnetic_order": "none"}, "notes_on_the_results": {"notes": ["The cheapest pair that stays exchanged is O2–Ti (3.66 Å), whose exchange takes 5.82 eV.", "The exchanged Ti ends 1.3 Å and the exchanged O ends 2.0 Å from the site that it was given, so the energy is that of what the swap turns into, and not of a plain pair of antisites. The distances that shorten by 0.4 Å or more, to under 3.6 Å, are 2 O–Ti from 2.81 to 1.99 Å, 3 Ti–Ti from 3.89 to 2.85 Å, 2 O–Ti from 2.93 to 2.04 Å, 1 O–Ti from 4.09 to 2.06 Å, 1 O–Ti from 5.13 to 3.31 Å and 2 O–Ti from 5.00 to 3.54 Å. Besides, 1 O and 1 Ti move by 1.3 to 2.0 Å.", "A learned potential (PET-OMat) gave DFT its first guesses, and looked for other minima only for other pairs. Also relaxed: O1–Ti (3.87 Å), 0.28 eV higher; O2–Ti (3.89 Å), 0.38 eV higher. O1–Ti (2.11 Å), O2–Ti (2.11 Å) and O1–Ti (3.66 Å) don't count, since on relaxing one of the two atoms goes back to its own site, or to another site of its element, or a like atom takes the site that it left. The relaxation kept any symmetry that the pair has, which may be all that stops its atoms from going back."]}, "run_times": {"this_property": ["The learned potential PET-OMat, relaxations of a supercell with an antisite pair, 2 runs (64 atoms): 13 s (2 defect positions) and 2.0 min (4 defect positions) on 16 vCPUs (AMD EPYC).", "r²SCAN relaxation in a fixed cell, 8 runs (64 atoms, 3×3×3 k-mesh): from 9.7 min (8 steps) to 52 min (16 steps) on 16 vCPUs, summing to 3.1 h.", "r²SCAN single point, 12 runs: from 7 s (16 atoms, 864 k-points) to 79 min (64 atoms, 6×6×6 k-mesh) on 16 vCPUs, summing to 3.2 h.", "r²SCAN single point (16 atoms, 108 k-points): 11 s on 4 vCPUs (Intel Xeon).", "Together these used 100 vCPU-hours.", "Its runs, timed or not, include those on the perfect crystal."]}}